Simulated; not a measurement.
{"material": "amorphous Hf₀.₆Zr₀.₄O₂ on monolayer MoS₂", "family": "amorphous insulators on monolayer channels", "design": {"channel": "MoS2", "host": "Hf", "guest": "Zr", "share": 0.4, "nitrogen": 0}, "what": "one periodic stack of amorphous Hf₀.₆Zr₀.₄O₂ and monolayer MoS₂, with two interfaces", "formula": "Hf21Mo12Zr14H8O74S24", "method": "A stack is periodic, with one perfect trigonal prismatic sheet of 12 formula units between the two faces of a film of the insulator. The film was melted and quenched alone by the learned potential PET-MAD, with every mass set to 25 u, and four hydrogens on each face, which extra anions balance (two H₂O in an oxide). Restraints kept it within 21 Å, the anions apart, and each hydrogen on an anion near its face. That potential, with D3's dispersion, laid the sheet on the film and set the stack's height. Then r²SCAN+rVV10 relaxed its atoms for up to about eight steps at Γ, and r²SCAN at one other k-point lined up the sheet and the film's middle by the potentials at their atoms. The insulator's edges are medians over 6 cells of the glass alone, which PET-MAD quenched and r²SCAN relaxed. They are from PBE0 with 1/ε∞ of exact exchange, in one snapshot of PET-MAD's zero-point and 300 K vibrations. The sheet is cut from the 2H crystal, as r²SCAN+rVV10 relaxes that. Its edges are the free sheet's in HSE06, each moved as spin–orbit coupling moves r²SCAN's. The code is our DFT code, but for the crystal, the spin–orbit shifts and the glass's ε∞, which are VASP's.", "check_against_measurements": {"summary": "This method failed its check, against 20 barriers for holes by photoemission on MoS₂ and WS₂ of one or more layers. A change of insulator was 1.31 eV off (root mean square), where 0.5 was allowed and predicting no change gives 1.28. The values were 1.0 eV off, and the worst, one each of TiO₂ and ZnO, 2.5 eV. Three changes of channel on silica were 0.95 eV off, against 0.57. Six conduction edges by internal photoemission were from 0.4 eV too low to 1.4 eV too high. These figures are from before hydrogen was tethered to the anions in the melt. The channel's gap, which the barrier for electrons subtracts, is unchecked, as are the density, the permittivity and the bonds.", "properties": {}}, "caveats": ["The barriers rest on the dipoles of the film's faces, which the potential and the assumed amount of hydrogen set, and the standard errors leave that out. The potential feels no long-range field, and nothing keeps a film unpolarised. So a stack's barriers are for the film's middle, between faces whose own can differ by 2 eV. An insulator that is grown on a sheet may meet it quite differently, and its screening of the sheet's gap isn't included.", "A stack has a gap if r²SCAN gives it over 0.3 eV at its one k-point. The others are averaged in, and the mean is unsound if they are the majority.", "By our own rule, a cell is partly crystallised if its cations' strongest Bragg peak is over half a perfect crystal's. Glassy ones have 0.15 to 0.4 of it, and some lie between.", "The hybrid's gaps of these glasses can miss those of real films by about 2 eV either way. Silica's is 9.9 eV against a measured 8.9 (Afanas'ev and Stesmans, 2000).", "The quick quench leaves defects in some films, such as molecules of water, or silicon with under four anions."], "against_photoemission": "This very pair wasn't compared. In the check's Hf₀.₆₄Al₀.₃₆O₁.₈₂ on multilayer MoS₂, the barrier for holes is 0.34 eV below one group's measured value. In the check's HfO₂ on multilayer MoS₂, the barrier for holes is 0.19 eV above the median of 2 series of measurements (whose values span 0.2 eV). This design may miss by another amount.", "this_stack": {"electron_barrier_ev": 1.752, "hole_barrier_ev": 1.957, "r2scan_gap_at_one_k_point_ev": 2.143}, "mean_of_all_stacks": {"electron_barrier_ev": 2.072, "hole_barrier_ev": 1.637, "percent_with_a_gap": 100.0}, "partly_crystallised": false, "strongest_bragg_peak_of_the_cations": 0.295, "closest_pair_across_without_hydrogen": {"atoms": "S–O", "angstrom": 3.09}, "hydrogens_on_no_anion": 0, "oxygens_with_two_or_more_hydrogens": 0, "quench_ps": 13.8, "structure_from_learned_potential": {"lattice_angstrom": [[11.0, 0.0, 0.0], [-5.5, 9.526, 0.0], [0.0, 0.0, 26.208]], "sites_fractional": [["Mo", 0.1625, 0.6644, 0.0557], ["S", 0.83, 0.3318, 0.9961], ["S", 0.8295, 0.331, 0.1147], ["Mo", 0.33, 0.9992, 0.0556], ["S", 0.9949, 0.6638, 0.9969], ["S", 0.9962, 0.6656, 0.115], ["Mo", 0.163, 0.166, 0.0555], ["S", 0.8305, 0.8325, 0.9959], ["S", 0.8298, 0.834, 0.1143], ["Mo", 0.3296, 0.4985, 0.0552], ["S", 0.9971, 0.1661, 0.996], ["S", 0.996, 0.1654, 0.1146], ["Mo", 0.4977, 0.8325, 0.0556], ["S", 0.1623, 0.4984, 0.996], ["S", 0.163, 0.4982, 0.1148], ["Mo", 0.4951, 0.3307, 0.055], ["S", 0.1629, 0.9995, 0.9965], ["S", 0.1629, 0.9995, 0.1149], ["Mo", 0.6633, 0.6661, 0.0552], ["S", 0.3292, 0.3317, 0.9959], ["S", 0.3298, 0.3323, 0.1145], ["Mo", 0.83, 0.9994, 0.055], ["S", 0.4967, 0.6659, 0.9961], ["S", 0.4968, 0.6657, 0.1146], ["Mo", 0.663, 0.165, 0.0552], ["S", 0.3308, 0.8318, 0.9971], ["S", 0.3302, 0.8323, 0.1147], ["Mo", 0.8296, 0.4975, 0.0557], ["S", 0.4962, 0.1648, 0.9959], ["S", 0.4969, 0.1659, 0.1146], ["Mo", 0.9961, 0.8321, 0.0555], ["S", 0.6633, 0.4984, 0.9962], ["S", 0.6613, 0.4974, 0.1138], ["Mo", 0.9963, 0.3317, 0.0554], ["S", 0.6631, 0.9989, 0.996], ["S", 0.6639, 0.9994, 0.1146], ["O", 0.9871, 0.9648, 0.5916], ["O", 0.6017, 0.3229, 0.3954], ["O", 0.6322, 0.7426, 0.596], ["O", 0.1885, 0.0555, 0.4781], ["Zr", 0.784, 0.7154, 0.2852], ["Hf", 0.8295, 0.8354, 0.6366], ["Zr", 0.5422, 0.7972, 0.5339], ["O", 0.9927, 0.2156, 0.6684], ["O", 0.1571, 0.655, 0.8021], ["O", 0.5538, 0.6231, 0.4024], ["O", 0.981, 0.7965, 0.8033], ["O", 0.9039, 0.4606, 0.4508], ["Hf", 0.7919, 0.5023, 0.3907], ["O", 0.535, 0.2431, 0.4944], ["O", 0.3219, 0.3206, 0.3961], ["O", 0.9209, 0.1824, 0.4246], ["Hf", 0.8463, 0.71, 0.7485], ["Zr", 0.5591, 0.7774, 0.3597], ["Hf", 0.1306, 0.6635, 0.7208], ["O", 0.0484, 0.5126, 0.5296], ["O", 0.2142, 0.7628, 0.6525], ["O", 0.1066, 0.7637, 0.5564], ["O", 0.7788, 0.6421, 0.6628], ["O", 0.2433, 0.1738, 0.5751], ["O", 0.2176, 0.8834, 0.7446], ["O", 0.318, 0.4144, 0.7723], ["O", 0.6208, 0.2058, 0.7849], ["O", 0.0183, 0.2478, 0.5448], ["O", 0.1204, 0.3638, 0.3337], ["Hf", 0.444, 0.0515, 0.7611], ["O", 0.3917, 0.6947, 0.472], ["O", 0.3491, 0.5928, 0.8786], ["Hf", 0.9741, 0.3351, 0.4855], ["O", 0.3238, 0.006, 0.4095], ["O", 0.085, 0.1159, 0.7605], ["Hf", 0.2858, 0.5655, 0.8082], ["O", 0.7314, 0.5539, 0.3256], ["Hf", 0.3873, 0.5103, 0.4493], ["O", 0.5134, 0.957, 0.4884], ["O", 0.5652, 0.9901, 0.7112], ["Hf", 0.421, 0.2219, 0.4299], ["O", 0.9267, 0.572, 0.7314], ["O", 0.5039, 0.5751, 0.6996], ["O", 0.9792, 0.8872, 0.2965], ["O", 0.6802, 0.4899, 0.7681], ["O", 0.5506, 0.3581, 0.676], ["O", 0.8962, 0.7352, 0.4011], ["Zr", 0.7704, 0.4634, 0.6378], ["O", 0.7333, 0.9035, 0.4935], ["O", 0.5975, 0.9901, 0.5906], ["Zr", 0.1182, 0.2466, 0.6055], ["O", 0.3671, 0.1846, 0.757], ["O", 0.7572, 0.3006, 0.684], ["O", 0.1353, 0.8069, 0.9039], ["Zr", 0.4441, 0.5842, 0.6285], ["O", 0.1491, 0.757, 0.4483], ["Hf", 0.0949, 0.9009, 0.4261], ["O", 0.4117, 0.368, 0.4844], ["O", 0.369, 0.7261, 0.5774], ["O", 0.2456, 0.2162, 0.6702], ["Zr", 0.1666, 0.8301, 0.8296], ["Hf", 0.3576, 0.8399, 0.4316], ["Zr", 0.1422, 0.5539, 0.3324], ["O", 0.7884, 0.6661, 0.2152], ["O", 0.7354, 0.5521, 0.4655], ["Hf", 0.5707, 0.7916, 0.7272], ["Hf", 0.7207, 0.032, 0.4427], ["Zr", 0.7895, 0.1387, 0.692], ["O", 0.4402, 0.7476, 0.6671], ["O", 0.4804, 0.4374, 0.5902], ["Hf", 0.1725, 0.0412, 0.7174], ["Zr", 0.1486, 0.6122, 0.594], ["Zr", 0.9506, 0.6225, 0.5026], ["O", 0.1801, 0.6216, 0.2633], ["O", 0.0761, 0.0436, 0.3758], ["Zr", 0.1428, 0.9683, 0.5478], ["O", 0.9638, 0.5255, 0.3523], ["O", 0.3672, 0.9756, 0.8281], ["O", 0.9544, 0.8232, 0.4914], ["O", 0.7483, 0.8852, 0.398], ["O", 0.7549, 0.9333, 0.6784], ["O", 0.6344, 0.7685, 0.2945], ["O", 0.1684, 0.5081, 0.7246], ["O", 0.3737, 0.0293, 0.5756], ["Hf", 0.4825, 0.3984, 0.7408], ["O", 0.9757, 0.5194, 0.6356], ["Hf", 0.1151, 0.2487, 0.3898], ["O", 0.3792, 0.0568, 0.6744], ["Hf", 0.098, 0.2973, 0.7465], ["O", 0.8873, 0.4254, 0.8339], ["O", 0.4318, 0.7476, 0.7794], ["Zr", 0.4098, 0.2174, 0.6243], ["O", 0.0966, 0.3694, 0.8194], ["Hf", 0.592, 0.4406, 0.5279], ["Hf", 0.5811, 0.1243, 0.5404], ["Hf", 0.7519, 0.7465, 0.4522], ["O", 0.617, 0.2928, 0.5875], ["O", 0.3317, 0.6997, 0.3704], ["O", 0.1661, 0.4035, 0.4455], ["O", 0.2287, 0.4619, 0.612], ["O", 0.5703, 0.6282, 0.5035], ["O", 0.9781, 0.8751, 0.6958], ["O", 0.7622, 0.1862, 0.4984], ["Hf", 0.7908, 0.3739, 0.7674], ["O", 0.7106, 0.7666, 0.7648], ["O", 0.5547, 0.9482, 0.3918], ["Zr", 0.4232, 0.9117, 0.6391], ["O", 0.8832, 0.2351, 0.7554], ["O", 0.7985, 0.5457, 0.5605], ["H", 0.0437, 0.927, 0.2685], ["H", 0.7528, 0.5915, 0.1905], ["H", 0.0338, 0.9893, 0.3429], ["H", 0.1658, 0.6275, 0.2276], ["H", 0.0107, 0.3696, 0.8297], ["H", 0.9605, 0.5198, 0.841], ["H", 0.213, 0.8392, 0.9271], ["H", 0.4279, 0.6723, 0.8939]]}, "structure_after_r2scan": {"lattice_angstrom": [[11.0, 0.0, 0.0], [-5.5, 9.526, 0.0], [0.0, 0.0, 26.208]], "sites_fractional": [["Mo", 0.1468, 0.663, 0.0627], ["S", 0.8137, 0.3303, 0.0034], ["S", 0.814, 0.3295, 0.1226], ["Mo", 0.3138, 0.9972, 0.063], ["S", 0.9788, 0.6621, 0.0037], ["S", 0.9813, 0.6636, 0.1226], ["Mo", 0.1472, 0.1634, 0.0628], ["S", 0.814, 0.83, 0.0031], ["S", 0.814, 0.8312, 0.1222], ["Mo", 0.3139, 0.4969, 0.0627], ["S", 0.9809, 0.1638, 0.0031], ["S", 0.9805, 0.1634, 0.1222], ["Mo", 0.4811, 0.8303, 0.0629], ["S", 0.1472, 0.4969, 0.003], ["S", 0.1473, 0.4968, 0.1223], ["Mo", 0.4802, 0.33, 0.063], ["S", 0.1469, 0.9963, 0.0032], ["S", 0.1469, 0.9968, 0.1226], ["Mo", 0.6475, 0.6639, 0.0629], ["S", 0.314, 0.3301, 0.0032], ["S", 0.3134, 0.3302, 0.1224], ["Mo", 0.8139, 0.997, 0.0625], ["S", 0.4808, 0.6636, 0.0032], ["S", 0.4806, 0.6635, 0.1224], ["Mo", 0.647, 0.1633, 0.0629], ["S", 0.3145, 0.8307, 0.0037], ["S", 0.3139, 0.8301, 0.1223], ["Mo", 0.8138, 0.4965, 0.0634], ["S", 0.4804, 0.1638, 0.0033], ["S", 0.4804, 0.1635, 0.1225], ["Mo", 0.9803, 0.8299, 0.063], ["S", 0.6474, 0.4967, 0.0036], ["S", 0.6469, 0.4969, 0.1226], ["Mo", 0.9807, 0.3302, 0.0627], ["S", 0.6472, 0.9971, 0.0031], ["S", 0.6476, 0.9968, 0.1224], ["O", 0.9911, 0.9476, 0.5867], ["O", 0.6114, 0.3184, 0.3951], ["O", 0.6388, 0.7412, 0.5917], ["O", 0.2025, 0.057, 0.4727], ["Zr", 0.8229, 0.7232, 0.2976], ["Hf", 0.8338, 0.8379, 0.6338], ["Zr", 0.5465, 0.7833, 0.5295], ["O", 0.9906, 0.2297, 0.6582], ["O", 0.1381, 0.6411, 0.7935], ["O", 0.5684, 0.631, 0.399], ["O", 0.9655, 0.7781, 0.8025], ["O", 0.9197, 0.4644, 0.4501], ["Hf", 0.7997, 0.4971, 0.3896], ["O", 0.5481, 0.243, 0.4924], ["O", 0.3359, 0.326, 0.3937], ["O", 0.9351, 0.1864, 0.4244], ["Hf", 0.8254, 0.704, 0.75], ["Zr", 0.5804, 0.7899, 0.3576], ["Hf", 0.1105, 0.6546, 0.7128], ["O", 0.0601, 0.514, 0.5313], ["O", 0.2363, 0.7641, 0.6531], ["O", 0.1255, 0.7718, 0.5519], ["O", 0.7444, 0.6329, 0.6569], ["O", 0.2512, 0.1734, 0.5713], ["O", 0.2016, 0.8759, 0.7405], ["O", 0.2958, 0.3969, 0.7657], ["O", 0.5862, 0.2252, 0.7732], ["O", 0.0432, 0.2546, 0.5413], ["O", 0.1317, 0.37, 0.3323], ["Hf", 0.4248, 0.0401, 0.7569], ["O", 0.3968, 0.6892, 0.4709], ["O", 0.3393, 0.5734, 0.8681], ["Hf", 0.9904, 0.3402, 0.4846], ["O", 0.3367, 0.0052, 0.4066], ["O", 0.055, 0.1043, 0.7503], ["Hf", 0.2706, 0.5552, 0.799], ["O", 0.7354, 0.538, 0.3242], ["Hf", 0.4014, 0.5094, 0.4451], ["O", 0.5307, 0.9592, 0.4899], ["O", 0.5635, 0.9909, 0.7105], ["Hf", 0.4293, 0.2204, 0.4286], ["O", 0.8989, 0.5608, 0.721], ["O", 0.5099, 0.5818, 0.7125], ["O", 0.0335, 0.8872, 0.3023], ["O", 0.6725, 0.4961, 0.7698], ["O", 0.5233, 0.3645, 0.6761], ["O", 0.8994, 0.7383, 0.3919], ["Zr", 0.7918, 0.482, 0.6362], ["O", 0.7413, 0.9004, 0.494], ["O", 0.6401, 0.0449, 0.6038], ["Zr", 0.1444, 0.272, 0.6039], ["O", 0.333, 0.1633, 0.7555], ["O", 0.7439, 0.3048, 0.6758], ["O", 0.1236, 0.7597, 0.8987], ["Zr", 0.4878, 0.5777, 0.6372], ["O", 0.16, 0.7568, 0.443], ["Hf", 0.1084, 0.902, 0.4204], ["O", 0.4252, 0.3677, 0.4812], ["O", 0.3883, 0.7766, 0.5717], ["O", 0.2311, 0.2024, 0.664], ["Zr", 0.1541, 0.8123, 0.8259], ["Hf", 0.3727, 0.8434, 0.431], ["Zr", 0.1575, 0.5618, 0.3329], ["O", 0.8339, 0.6872, 0.2252], ["O", 0.7516, 0.5561, 0.462], ["Hf", 0.5707, 0.7998, 0.7282], ["Hf", 0.7353, 0.0365, 0.4444], ["Zr", 0.7774, 0.1356, 0.6746], ["O", 0.4718, 0.7514, 0.6595], ["O", 0.4836, 0.4343, 0.5845], ["Hf", 0.1562, 0.0337, 0.7129], ["Zr", 0.182, 0.6297, 0.591], ["Zr", 0.9661, 0.625, 0.5015], ["O", 0.1965, 0.6311, 0.2637], ["O", 0.0937, 0.0539, 0.374], ["Zr", 0.1522, 0.9716, 0.5437], ["O", 0.9776, 0.5303, 0.3519], ["O", 0.355, 0.9631, 0.8242], ["O", 0.968, 0.8252, 0.4844], ["O", 0.7647, 0.8944, 0.3986], ["O", 0.7642, 0.9411, 0.6742], ["O", 0.6778, 0.7837, 0.2979], ["O", 0.1552, 0.5029, 0.7177], ["O", 0.3933, 0.037, 0.5741], ["Hf", 0.4702, 0.3808, 0.746], ["O", 0.9991, 0.5507, 0.6346], ["Hf", 0.1276, 0.2553, 0.3879], ["O", 0.38, 0.0564, 0.6722], ["Hf", 0.0746, 0.2892, 0.7392], ["O", 0.8641, 0.4089, 0.8277], ["O", 0.4133, 0.7436, 0.773], ["Zr", 0.4137, 0.2157, 0.6215], ["O", 0.0751, 0.364, 0.811], ["Hf", 0.6039, 0.4396, 0.5258], ["Hf", 0.5963, 0.1311, 0.5411], ["Hf", 0.7655, 0.7497, 0.4496], ["O", 0.6259, 0.3056, 0.5849], ["O", 0.3497, 0.709, 0.3693], ["O", 0.1807, 0.409, 0.4432], ["O", 0.2654, 0.4865, 0.6099], ["O", 0.5813, 0.625, 0.4989], ["O", 0.9646, 0.8529, 0.693], ["O", 0.7797, 0.1915, 0.4997], ["Hf", 0.7768, 0.367, 0.7594], ["O", 0.722, 0.7973, 0.7663], ["O", 0.5709, 0.9557, 0.3932], ["Zr", 0.4384, 0.9175, 0.6372], ["O", 0.8612, 0.2321, 0.7441], ["O", 0.8134, 0.5549, 0.5579], ["H", 0.0845, 0.921, 0.2708], ["H", 0.7734, 0.6069, 0.2048], ["H", 0.0685, 0.0008, 0.3399], ["H", 0.1606, 0.6378, 0.2311], ["H", 0.9934, 0.3731, 0.8215], ["H", 0.9098, 0.4925, 0.8481], ["H", 0.1935, 0.7888, 0.9252], ["H", 0.3915, 0.6386, 0.8945]]}, "definitions": "The barrier for holes is the channel's valence edge less the insulator's, and that for electrons is the insulator's conduction edge less the channel's. By our own rule, the glass's valence edge passes over one filled level for every 20 anions, which in oxides usually puts it 0.2 to 0.7 eV under the highest, and with nitrogen can put it further. Its conduction edge passes over up to as many empty levels that are spread over fewer than ten atoms.", "run_times": ["r²SCAN and HSE06 on the channel in our DFT code, 2 runs (3 to 12 atoms): 8 to 30 s each on 16 vCPUs (AMD EPYC, Intel Xeon).", "melt, quench and vibrations of the glass with PET-MAD, 6 runs (99 atoms): 1,323 to 3,395 s each on 4 vCPUs (AMD EPYC, Intel Xeon).", "r²SCAN relaxation of the glass in our DFT code, 6 runs (99 atoms): 97 to 280 s each on 16 vCPUs (AMD EPYC, Intel Xeon).", "levels of the glass in our DFT code, once with HSE06 and twice with dielectric-dependent PBE0, 6 runs (99 atoms): 339 to 911 s each on 16 vCPUs (AMD EPYC, Intel Xeon).", "melt and quench of the film with PET-MAD, 16 runs (117 atoms): 685 to 2,008 s each on 4 vCPUs (AMD EPYC, Intel Xeon).", "relaxation of the sheet on the film with PET-MAD and D3, 16 runs (153 atoms): 316 to 652 s each on 4 vCPUs (AMD EPYC, Intel Xeon).", "r²SCAN+rVV10 relaxation of the stack in our DFT code, 16 runs (153 atoms): 73 to 204 s each on 16 vCPUs (AMD EPYC, Intel Xeon)."]}